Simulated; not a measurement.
{"material": "amorphous SiO₂/largely crystalline HfO₂ with an oxide layer of 50% La and 50% Lu", "family": "dipole layers between amorphous silica and largely crystalline hafnia", "design": {"dopant": "La", "codopant": "Lu", "share": 50}, "added_cations_1e14_per_cm2": {"La": 3.63, "Lu": 3.63}, "method": "Learned potentials made this structure. NEP89 quenched the two films, and PET-MAD relaxed them, and then, with every mass set to 25 u, melted the middle of the stack at 5000 K, held it at 3200 K for 4.5 ps, cooled it to 1400 K in 9 ps and then to 100 K, and relaxed it. r²SCAN at 500 eV (PAW, Γ point, dipole correction) then relaxed it for up to 12 steps, towards 0.12 eV/Å. Atoms tagged 0 stayed where the potentials put them, and those tagged 2 moved as one body. The undoped stacks' and crystalline oxides' values were calculated beforehand in the DFT code, with the same PAW files. A threshold shift is the vacuum step of a blank, which is the same stack with a layer of HfO₂, less this stack's.", "check_against_measurements": "This method missed its check: for six elements, differences between mean shifts were 0.32 V off, where 0.25 was allowed and predicting no change gives 0.44. That supports a large change's direction, and not its size. The other quantities are unchecked. No measured shift was compared for Lu.", "limits": "There is no silicon channel, gate metal or fixed charge, and the layer was put at the interface by hand. The potentials have no explicit long-range electrostatics. PET-MAD's energies favour large dipoles more than r²SCAN's do, so it probably exaggerates differences between layers. The slab's free faces can set its gap. The melt's height is fixed by an assumed volume for each oxide, which the added thickness mostly repeats.", "note": "This is one small glass. Its step scatters from glass to glass by 0.6 to 1.2 V, depending on the layer, so only the mean of many is a prediction. A state's shares are as the DFT code divides it among the atoms, and another division would give other shares.", "zero_of_the_shifts": "The blank only adds HfO₂ to HfO₂, which should shift nothing, yet its vacuum step lies 0.26 ± 0.05 V from that of the stack with no layer, for an unknown cause. So the zero of these shifts is unsure by about that much, and those from the blank were mostly more negative than the measured ones.", "threshold_shift_of_all_cells_V": {"mean": -0.413, "standard_error": 0.068, "cells": 128, "mean_from_the_stack_with_no_layer": -0.148}, "r2SCAN": {"vacuum_step_hafnia_less_silica_eV": 0.148, "slab_gap_eV": 3.563, "highest_filled_state_shares": {"Si": 0.0, "O": 0.93, "Hf": 0.02, "La": 0.02, "Lu": 0.03}, "lowest_empty_state_shares": {"Si": 0.26, "O": 0.66, "Hf": 0.06, "La": 0.01, "Lu": 0.01}, "threshold_shift_V": -1.749, "largest_force_left_eV_per_angstrom": 0.091, "dopants": {"La": {"effective_coordination_number": 4.92, "oxygen_bond_angstrom": 2.428, "share_of_its_oxygens_on_Si": 0.42, "share_of_its_oxygens_on_Hf": 0.68}, "Lu": {"effective_coordination_number": 5.08, "oxygen_bond_angstrom": 2.205, "share_of_its_oxygens_on_Si": 0.37, "share_of_its_oxygens_on_Hf": 0.84}}, "Si_O_Si_bridges": 42, "oxygens_on_one_Si": 13, "O_O_bonds": 0}, "structure_from_the_learned_potentials": {"cell_angstrom": [10.5, 10.5, 29.0], "elements": "Si Si Si Si O Si O O O O O O O O Si O Si O O O O Si Si O Si O Si Si O Si O Si O O Si O O Si Si O Si O O O Si O Si O O O O O O O O Si O O O Si O O O O O O Si O O O Si O O O O Hf Hf Hf O O Hf O Hf O Hf O O Hf O O Hf Hf O O Hf Hf O O Hf Hf O O O O Hf O O Hf O Hf O O Hf O O O O O O O Hf O O O O Hf Hf O O O O O Hf Hf O O O O O O O O Hf Hf O La Lu O La O O Lu La O O O O Lu Lu O O La O O", "tags": "10110101010010101001100110010000001010010001110011011111001011010101111012222222211112211112212111111122111221212121221211121121221112221212222211111111111111111111", "positions_angstrom": [[1.662, 4.084, 14.141], [0.029, 0.477, 6.129], [5.886, 1.192, 10.682], [1.206, 0.983, 9.695], [0.359, 4.674, 5.49], [8.868, 2.243, 10.813], [9.82, 3.483, 7.512], [8.46, 7.218, 14.965], [0.684, 6.24, 7.7], [5.849, 3.121, 13.39], [0.181, 1.954, 5.478], [3.672, 9.9, 7.782], [10.19, 7.437, 10.074], [10.15, 7.222, 5.501], [4.531, 3.766, 9.441], [7.643, 7.976, 5.579], [10.369, 6.143, 9.123], [6.54, 6.491, 7.377], [8.519, 3.264, 5.209], [5.682, 0.072, 9.48], [5.877, 5.459, 17.745], [5.299, 6.483, 8.389], [2.772, 0.63, 7.18], [1.746, 4.468, 12.472], [1.218, 9.029, 13.33], [7.267, 3.893, 7.432], [9.726, 9.904, 8.65], [2.191, 5.034, 11.002], [4.418, 3.445, 7.881], [9.18, 8.419, 6.006], [9.658, 9.838, 5.33], [4.358, 3.107, 6.31], [4.987, 6.878, 5.298], [2.139, 1.494, 8.408], [6.166, 4.711, 13.599], [1.559, 10.446, 6.338], [1.586, 7.492, 13.608], [0.732, 6.16, 6.07], [6.57, 6.749, 5.789], [5.197, 7.928, 9.155], [3.713, 6.039, 5.961], [9.44, 8.628, 7.625], [3.912, 6.239, 7.565], [5.44, 2.657, 10.149], [4.522, 9.468, 9.128], [6.189, 1.295, 15.321], [8.556, 4.02, 8.386], [9.779, 0.637, 7.574], [2.842, 4.957, 14.917], [8.421, 7.765, 12.025], [2.232, 6.563, 5.568], [10.262, 1.659, 10.133], [5.357, 5.291, 9.534], [0.149, 9.192, 12.082], [8.25, 3.229, 9.709], [9.494, 8.526, 11.116], [7.074, 5.351, 5.138], [8.817, 5.601, 8.709], [9.196, 2.991, 12.169], [9.993, 3.36, 5.901], [9.266, 6.278, 17.634], [2.206, 1.056, 10.966], [3.708, 4.437, 5.613], [0.766, 9.978, 9.24], [3.584, 1.677, 6.221], [0.764, 5.171, 10.133], [7.146, 3.866, 5.807], [3.118, 3.938, 10.171], [3.54, 9.39, 10.399], [8.869, 9.636, 10.01], [3.279, 10.491, 11.564], [5.812, 2.971, 5.577], [7.809, 5.473, 20.122], [0.671, 6.627, 23.809], [7.674, 6.627, 23.802], [4.174, 0.008, 22.331], [5.923, 2.673, 23.432], [7.673, 0.01, 22.333], [5.923, 4.143, 22.039], [9.426, 6.672, 21.846], [9.422, 2.672, 23.438], [0.753, 0.048, 20.152], [4.076, 5.26, 16.599], [7.548, 0.041, 20.239], [9.354, 0.106, 19.261], [5.924, 6.671, 21.846], [9.424, 4.144, 22.047], [5.16, 6.442, 11.508], [5.38, 0.412, 17.864], [2.74, 5.054, 18.071], [7.106, 8.368, 13.893], [7.674, 5.258, 22.328], [7.669, 3.82, 23.859], [0.683, 5.258, 20.136], [0.674, 5.26, 22.334], [9.564, 2.23, 17.165], [5.271, 7.908, 12.781], [3.612, 7.905, 19.166], [2.366, 9.436, 19.392], [2.515, 6.311, 19.598], [6.004, 8.71, 15.437], [2.63, 9.8, 12.853], [2.42, 1.424, 21.849], [2.422, 9.396, 22.048], [6.328, 2.114, 17.052], [2.354, 10.042, 17.559], [4.691, 3.249, 16.418], [0.671, 0.01, 22.334], [5.925, 1.42, 21.848], [6.024, 4.781, 19.572], [2.42, 6.675, 21.85], [0.191, 4.569, 14.532], [4.173, 5.259, 22.33], [0.764, 9.685, 14.765], [4.175, 6.625, 23.804], [4.205, 5.214, 20.258], [9.422, 9.395, 22.042], [4.174, 3.818, 23.857], [4.01, 0.088, 20.198], [5.924, 9.393, 22.042], [5.814, 0.849, 19.738], [5.931, 2.802, 19.189], [9.099, 8.592, 18.946], [0.673, 1.378, 23.809], [9.912, 2.226, 19.2], [9.593, 6.706, 19.543], [2.423, 2.672, 23.434], [3.402, 0.412, 15.381], [7.672, 9.069, 23.859], [0.67, 9.07, 23.86], [1.018, 7.73, 19.306], [3.718, 7.244, 16.148], [1.473, 0.862, 15.918], [2.422, 7.923, 23.436], [4.174, 9.067, 23.858], [0.673, 3.82, 23.862], [5.686, 5.563, 15.004], [7.673, 1.378, 23.808], [1.231, 2.344, 17.327], [4.172, 1.376, 23.803], [2.423, 4.145, 22.045], [9.423, 1.424, 21.852], [5.924, 7.921, 23.432], [9.422, 7.922, 23.432], [10.031, 1.666, 15.322], [9.34, 5.43, 12.908], [4.389, 9.413, 16.554], [4.55, 5.236, 12.878], [1.457, 2.785, 19.579], [7.947, 3.431, 16.787], [7.779, 4.486, 14.286], [3.57, 6.904, 14.077], [8.062, 1.781, 13.957], [7.47, 1.297, 11.135], [10.239, 0.064, 17.365], [3.12, 6.361, 11.052], [6.848, 5.539, 12.271], [7.626, 5.524, 16.21], [4.324, 2.185, 14.584], [4.751, 0.741, 11.833], [7.984, 1.079, 17.847], [9.869, 8.387, 16.532], [7.962, 10.048, 13.723], [2.101, 2.527, 14.447]]}, "structure_after_r2SCAN": {"cell_angstrom": [10.5, 10.5, 29.0], "elements": "Si Si Si Si O Si O O O O O O O O Si O Si O O O O Si Si O Si O Si Si O Si O Si O O Si O O Si Si O Si O O O Si O Si O O O O O O O O Si O O O Si O O O O O O Si O O O Si O O O O Hf Hf Hf O O Hf O Hf O Hf O O Hf O O Hf Hf O O Hf Hf O O Hf Hf O O O O Hf O O Hf O Hf O O Hf O O O O O O O Hf O O O O Hf Hf O O O O O Hf Hf O O O O O O O O Hf Hf O La Lu O La O O Lu La O O O O Lu Lu O O La O O", "tags": "10110101010010101001100110010000001010010001110011011111001011010101111012222222211112211112212111111122111221212121221211121121221112221212222211111111111111111111", "positions_angstrom": [[1.539, 4.053, 14.018], [0.029, 0.477, 6.129], [5.833, 1.184, 10.706], [1.192, 0.971, 9.698], [0.359, 4.674, 5.49], [8.846, 2.228, 10.801], [9.82, 3.483, 7.512], [8.415, 7.128, 14.821], [0.684, 6.24, 7.7], [5.76, 3.108, 13.2], [0.181, 1.954, 5.478], [3.672, 9.9, 7.782], [10.13, 7.484, 10.032], [10.15, 7.222, 5.501], [4.51, 3.776, 9.44], [7.643, 7.976, 5.579], [10.347, 6.18, 9.11], [6.54, 6.491, 7.377], [8.519, 3.264, 5.209], [5.653, 0.077, 9.484], [5.688, 5.45, 17.594], [5.299, 6.483, 8.389], [2.772, 0.63, 7.18], [1.67, 4.462, 12.376], [1.018, 8.968, 13.199], [7.267, 3.893, 7.432], [9.726, 9.904, 8.65], [2.161, 5.083, 10.954], [4.418, 3.445, 7.881], [9.18, 8.419, 6.006], [9.658, 9.838, 5.33], [4.358, 3.107, 6.31], [4.987, 6.878, 5.298], [2.139, 1.494, 8.408], [6.103, 4.689, 13.438], [1.559, 10.446, 6.338], [1.206, 7.379, 13.371], [0.732, 6.16, 6.07], [6.57, 6.749, 5.789], [5.208, 7.93, 9.146], [3.713, 6.039, 5.961], [9.44, 8.628, 7.625], [3.912, 6.239, 7.565], [5.36, 2.64, 10.168], [4.516, 9.467, 9.123], [5.985, 1.281, 15.172], [8.556, 4.02, 8.386], [9.779, 0.637, 7.574], [2.772, 4.915, 14.69], [8.289, 7.764, 11.909], [2.232, 6.563, 5.568], [10.248, 1.646, 10.11], [5.356, 5.283, 9.509], [-0.018, 9.302, 11.976], [8.236, 3.203, 9.683], [9.361, 8.557, 11.046], [7.074, 5.351, 5.138], [8.817, 5.601, 8.709], [9.185, 2.984, 12.138], [9.993, 3.36, 5.901], [9.024, 6.113, 17.501], [2.177, 0.999, 10.983], [3.708, 4.437, 5.613], [0.757, 9.963, 9.234], [3.584, 1.677, 6.221], [0.738, 5.222, 10.105], [7.146, 3.866, 5.807], [3.078, 3.999, 10.111], [3.51, 9.346, 10.36], [8.779, 9.672, 9.939], [3.231, 10.399, 11.56], [5.812, 2.971, 5.577], [7.468, 5.34, 19.953], [0.294, 6.468, 23.625], [7.297, 6.468, 23.618], [3.797, -0.151, 22.147], [5.546, 2.514, 23.248], [7.296, -0.149, 22.149], [5.546, 3.984, 21.855], [9.049, 6.513, 21.662], [9.046, 2.514, 23.254], [0.435, -0.14, 19.972], [3.986, 5.345, 16.354], [7.147, -0.116, 20.065], [8.982, -0.075, 19.158], [5.548, 6.512, 21.662], [9.047, 3.985, 21.864], [5.198, 6.505, 11.431], [5.058, 0.414, 17.665], [2.556, 5.229, 17.711], [7.02, 8.367, 13.868], [7.297, 5.099, 22.145], [7.292, 3.662, 23.675], [0.353, 5.183, 19.953], [0.297, 5.101, 22.15], [9.359, 2.019, 17.08], [5.196, 7.928, 12.743], [3.307, 7.82, 19.207], [2.053, 9.321, 19.124], [2.177, 6.211, 19.368], [6.052, 8.733, 15.47], [2.532, 9.571, 12.752], [2.043, 1.265, 21.665], [2.045, 9.237, 21.864], [6.109, 2.084, 16.914], [2.122, 9.844, 17.251], [4.53, 3.29, 16.244], [0.294, -0.148, 22.151], [5.548, 1.262, 21.665], [5.66, 4.72, 19.404], [2.043, 6.516, 21.667], [0.107, 4.569, 14.47], [3.796, 5.1, 22.146], [0.64, 9.623, 14.632], [3.798, 6.466, 23.62], [3.795, 5.02, 20.06], [9.046, 9.236, 21.859], [3.797, 3.659, 23.673], [3.63, 0.043, 19.982], [5.547, 9.234, 21.858], [5.461, 0.778, 19.556], [5.64, 2.749, 19.022], [8.775, 8.417, 18.909], [0.296, 1.219, 23.626], [9.668, 2.081, 19.096], [9.231, 6.519, 19.413], [2.046, 2.513, 23.251], [3.266, 0.428, 15.114], [7.295, 8.91, 23.675], [0.293, 8.911, 23.676], [0.72, 7.615, 18.847], [3.572, 7.299, 15.747], [1.345, 0.83, 15.69], [2.045, 7.764, 23.252], [3.797, 8.908, 23.674], [0.297, 3.662, 23.678], [5.623, 5.528, 14.837], [7.297, 1.219, 23.624], [1.049, 2.108, 17.245], [3.796, 1.217, 23.62], [2.046, 3.986, 21.862], [9.046, 1.265, 21.668], [5.547, 7.762, 23.248], [9.045, 7.763, 23.248], [9.907, 1.568, 15.213], [9.285, 5.516, 12.882], [4.254, 9.429, 16.26], [4.519, 5.229, 12.698], [1.221, 2.521, 19.523], [7.792, 3.28, 16.573], [7.692, 4.434, 14.129], [3.27, 6.848, 13.718], [7.932, 1.786, 13.88], [7.423, 1.306, 11.113], [9.874, -0.124, 17.292], [3.072, 6.424, 11.068], [6.813, 5.537, 12.13], [7.502, 5.43, 16.068], [4.196, 2.238, 14.409], [4.686, 0.678, 11.831], [7.69, 1.002, 17.776], [9.936, 8.192, 16.557], [7.785, 10.057, 13.527], [1.932, 2.496, 14.298]]}, "run_times": ["melt and quench of 2 cells with the learned potential PET-MAD, 64 runs (164 atoms): 2,017 to 5,329 s each on 4 vCPUs (AMD EPYC, Intel Xeon).", "r²SCAN relaxation, 128 runs (164 atoms): 129 to 757 s each on 16 vCPUs (AMD EPYC, Intel Xeon).", "HSE06 single point, 4 runs (164 atoms): 446 to 732 s each on 16 vCPUs (AMD EPYC, Intel Xeon)."]}